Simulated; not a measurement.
{"formula": "La2InSi2", "space_group": "Pbam", "property": "relaxed structure and formation energy", "method": {"name": "r²SCAN", "program": "dft", "known_error": "On alloys and other crystals with few anions or none in our tests, it missed measured formation enthalpies by 0.05 eV per atom and volumes by 1.5% on average. Its competing phases and elements may have used one too. Put on one zero, their energies agreed within 0.13 meV per atom in nine of ten, but about one magnetic run in fifty ended in another state."}, "notes": ["A learned potential took the relaxation's first steps, and DFT finished it. No distortion of lower symmetry was looked for, except any that an order of spins or orbitals brings, so the crystal may be unstable against one.", "The hull is built from a list of measured and predicted phases of these elements, in the same method. Most of those were relaxed by a learned potential and then loosely by DFT, which in a few left the potential's cell as it was.", "The states at the Fermi level are averaged over about 0.1 eV.", "A label such as La1 counts that element's sites, in the structure's order.", "The formation energy is relative to double hcp La, tetragonal In and diamond Si."], "caution": "Some of these results are doubtful; see the notes after them.", "values": {"formation_energy_eV_per_atom": -0.769, "energy_above_hull_meV_per_atom": 0, "cohesive_energy_eV_per_atom": 4.69, "band_gap_eV": 0.0, "states_at_fermi_level_per_eV_per_atom": 0.36, "unenhanced_sommerfeld_coefficient_mJ_per_K2_per_mol_of_atoms": 0.85, "density_g_per_cm3": 5.81, "volume_Å3_per_atom": 25.64, "magnetic_order": "none", "dimensions_of_bonding": 3, "is_polar": false, "nearest_neighbours_Å": {"Si–Si": 2.38, "In–Si": 2.98, "La–Si": 3.11}, "neighbours": {"La1": "6 Si (2 at 3.11, 2 at 3.13 and 2 at 3.18 Å), 4 In (2 at 3.52 and 2 at 3.60 Å) and 5 La at 3.86 to 3.98 Å", "La2": "6 Si (2 at 3.16, 2 at 3.20 and 2 at 3.26 Å), 4 In at 3.56 Å and 5 La at 3.86 to 4.00 Å", "In": "3 Si (1 at 2.98, 1 at 3.06 and 1 at 3.14 Å) and 8 La (2 at 3.52, 4 at 3.56 and 2 at 3.60 Å)", "Si1": "2 Si at 2.38 Å (114° apart), 1 In at 3.06 Å and 6 La (2 at 3.11, 2 at 3.16 and 2 at 3.26 Å)", "Si2": "1 Si at 2.38 Å, 2 In at 2.98 and 3.14 Å and 6 La (2 at 3.13, 2 at 3.18 and 2 at 3.20 Å)"}, "shortest_distances_of_other_pairs_Å": {"In–In": 3.88}, "lowest_mixture_of_other_formulas": [{"formula": "La3Si4", "space_group": "Immm", "share_of_atoms": 0.7, "formation_energy_eV_per_atom": -0.783, "structure_is_from": "Alexandria"}, {"formula": "LaIn2", "space_group": "Imma", "share_of_atoms": 0.3, "formation_energy_eV_per_atom": -0.67, "structure_is_from": "the Materials Project"}], "energy_above_that_mixture_meV_per_atom": -20}, "structure": {"cell": {"a": 7.708, "b": 14.991, "c": 4.438}, "sites": [["La", "4g", 0.1136, 0.2172, 0], ["La", "4g", 0.2497, 0.9651, 0], ["In", "4h", 0.0651, 0.6249, 0.5], ["Si", "4h", 0.0503, 0.0752, 0.5], ["Si", "4h", 0.1746, 0.8158, 0.5]], "relaxed_in": "r²SCAN", "before_relaxation": {"source": "a calculated one from the Materials Project", "space_group": "Pbam", "cell": {"a": 7.717, "b": 14.937, "c": 4.439}, "sites": [["La", "4g", 0.1121, 0.2169, 0], ["La", "4g", 0.2492, 0.9647, 0], ["In", "4h", 0.0647, 0.6238, 0.5], ["Si", "4h", 0.0511, 0.076, 0.5], ["Si", "4h", 0.1787, 0.8166, 0.5]]}}, "notes_on_the_results": {"notes": ["Learned potentials relaxed some other structures of this formula and put them higher, and DFT didn't calculate them, so one may still be lower. The nearest is in space group P4/mbm, and is estimated to lie about 15 meV per atom higher.", "The relaxed crystal is itself among the listed phases, one from the Materials Project, and the Materials Project or the COD lists a sample in its space group.", "No lower state came from starting with parallel spins."]}, "run_times": {"relaxation_and_ground_state": ["r²SCAN single point, 2 runs (20 atoms): 21 s (64 k-points, light settings) and 32 s (24 k-points, spin-polarised) on 4 vCPUs (AMD EPYC).", "r²SCAN single point, 3 runs (20 atoms): from 12 s (64 k-points, spin-polarised, light settings) to 17 s (180 k-points) on 16 vCPUs (AMD EPYC), summing to 44 s.", "r²SCAN relaxation (20 atoms, 80 k-points, 5 steps): 20 s on 16 vCPUs (AMD EPYC).", "r²SCAN single point with band energies (20 atoms, 135 k-points, bands at 114 k-points): 33 s on 16 vCPUs (AMD EPYC).", "Together these used 29 vCPU-minutes."]}}